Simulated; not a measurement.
{"step": "Al(CH3CH(CH2)CH3)Cl2* → Al(CH3CH(CH2)CH3)Cl* + Cl*", "abbreviations": {"CH3CH(CH2)CH3": "isobutyl, C4H9"}, "face": "IrAl(110)", "about": "Part of a network of reactions for the thermal atomic layer deposition of IrAl on itself. The slab was cut from the crystal at rev-vdW-DF2's lattice (a = 3.006 Å), and is 6.5 Å thick, with its lowest 50% of atoms held and Al and Ir outermost. In rev-vdW-DF2 it had the lowest surface energy, by only 1 to 3%, of 8 endings of 5 low-index faces that aren't polar, each in its smallest cell, at chemical potentials midway between those of the film's equilibria with its two neighbouring solids. In rev-vdW-DF2's tests of this slab with Cl, CO and an adatom, a finer k-mesh than the energies' moved an energy of adsorption by up to 0.04 eV (2.2%), a wider cell (where the site was the same) by 0.02 eV (1.0%), and more held layers by 0.08 eV (4.1%), where the percentages are of those energies' mean size.", "method": "Plane-wave PAW DFT in our DFT code. rev-vdW-DF2 made the structures and vibrations, from starts that learned potentials proposed, and r²SCAN+rVV10, optB88-vdW and RPBE are single points on those structures. optB88-vdW is close kin to rev-vdW-DF2, so their agreement shows little, and RPBE has no dispersion, so it binds large fragments too weakly. A star marks what is adsorbed. Each fragment is alone in its cell on a clean face, where a film that grows is crowded and rough. Energies are electronic, with no zero-point energy unless they say so. The slab is Al32Ir32, with its lowest 32 atoms held, in a cell of 1.02 nm² by 27.5 Å, with a dipole correction. Its k-mesh is 2×2 shifted for structures and 3×3 for energies, which are extrapolated from a Gaussian smearing of 0.2 eV. Each energy had a search for lower electronic states. rev-vdW-DF2's also tested for a magnet, and the other methods have spin only where it found one. Wavenumbers are with the slab held still, so by the reduced mass the stretch of a bond to one of its atoms is too low, by up to about half where that atom is much the lighter. Reactants and products are each at their lowest found, and apart, from runs that aren't among those timed here. Free molecules and solids were relaxed in rev-vdW-DF2 too, in cells and meshes of their own, and each method has one cutoff for them and the slab. Atoms count as bonded within 1.22 times the sum of their covalent radii plus 0.1 Å, and hollows of different stacking aren't told apart.", "search": "The learned potential PET-MAD began 18 scans and 40 guesses with the bonds half made, and refined the lowest, which it also tried at 24 other places. Another learned potential climbed from 32 copies of the lowest tops. DFT tried 3 of the lowest paths, and a lower one may exist. Moves between sites and conformers are taken to be faster than the step. One calculator jumped between all these structures, which is the likely cause of any warning on its trajectory's energy.", "known_errors": ["Against 15 barriers of small molecules on Ru, Rh, Ir and NiAl, derived from measurements (three are those of functionals that match molecular beams, one of them RPBE), the mean absolute error was 0.41 eV (46% of the mean size) in rev-vdW-DF2, 0.50 (55%) in r²SCAN+rVV10, 0.35 (39%) in optB88-vdW and 0.16 (18%) in RPBE. On average rev-vdW-DF2 put the 7 from the gas 0.56 eV (77%) too low, the 5 splittings on the surface 0.29 eV (31%) too low and the 3 recombinations 0.28 eV (22%) too high. In rev-vdW-DF2, 29 differences between them of over 0.2 eV (0.87 on average) were 58% off, and 86% had the right sign. So rev-vdW-DF2 missed our pass mark (0.2 eV and 25%, with differences under 50% off and 85% right in sign). RPBE met it. Trends between faces are barely tested. No measured case had a halogen, a precursor or a large ligand, or was on Mo or a silicide.", "In all 26 whole reactions that were checked against tabulated enthalpies (of metal halides, carbonyls and RuO₄), all four methods put the way from the gaseous precursor to the film too far uphill, by a mean 1.6 to 1.9 eV a molecule (47% to 57% of the mean size). Their spread doesn't show this error, and how it's shared among the steps is unknown.", "A random 162 steps were searched again on PET-MAD alone, about three times as hard and from another seed. In rev-vdW-DF2 its top was over 0.1 eV lower (about 14% of a typical barrier) in 24, and that much higher in 11. Only 10 of the lower ones were converged saddles that lead to the products, and those were at most 0.5 eV lower.", "As a test of the program alone, VASP made r²SCAN+rVV10 single points on the same structures for 1099 steps of smaller fragments without spin. Its barriers differed from our DFT code's by a mean 0.004 eV (0.6% of their mean size), and by at most 0.03."], "outcome": "The top is a saddle that was converged on DFT's forces, with a negative curvature along its mode. DFT relaxations from its two sides gave the structures before and after it. Those could stop at 0.05 eV/Å, so either may be a shelf and no true minimum.", "top_above_the_reactants_eV": {"rev-vdW-DF2": 0.31, "r²SCAN+rVV10": 0.21, "optB88-vdW": 0.38, "RPBE": 0.26, "range": "0.17 eV, 59% of their mean size (0.17 eV without RPBE)"}, "top_above_the_free_molecule_eV": {"rev-vdW-DF2": -1.85, "r²SCAN+rVV10": -2.19, "optB88-vdW": -1.83, "RPBE": -0.51, "range": "1.68 eV, 105% of their mean size (0.36 eV without RPBE)", "signs": "agree"}, "reaction_energy_eV": {"rev-vdW-DF2": 0.11, "r²SCAN+rVV10": 0.12, "optB88-vdW": 0.15, "RPBE": 0.02, "range": "0.13 eV, of values near zero (0.04 eV without RPBE)", "signs": "too near zero to tell"}, "rates": {"about": "By transition-state theory, at kT/h over the highest in free energy of the top and the two sides, with no tunnelling, diffusion or count of equivalent paths. Where two fragments meet, a constant is per site, and is to be multiplied by both coverages. The adsorbate's atoms vibrate harmonically on a rigid slab, with imaginary modes and those under 50 cm⁻¹ raised to that, which understates the entropy of what is loosely bound.", "°C": [200, 300, 400], "forward": {"rev-vdW-DF2_zero_point_change_to_the_top_eV": 0.0, "rev-vdW-DF2_prefactor_over_the_top_at_300_°C_per_s": "7.3e+12", "log10_rate_constant_per_s": {"rev-vdW-DF2": [9.5, 10.1, 10.5], "r²SCAN+rVV10": [10.6, 11.0, 11.3], "optB88-vdW": [8.8, 9.5, 10.0], "RPBE": [10.1, 10.6, 10.9], "range": [1.8, 1.5, 1.3], "range_without_RPBE": [1.8, 1.5, 1.3]}}, "backward": {"rev-vdW-DF2_zero_point_change_to_the_top_eV": 0.01, "rev-vdW-DF2_prefactor_over_the_top_at_300_°C_per_s": "1.7e+12", "log10_rate_constant_per_s": {"rev-vdW-DF2": [10.0, 10.4, 10.7], "r²SCAN+rVV10": [11.2, 11.4, 11.5], "optB88-vdW": [9.7, 10.2, 10.5], "RPBE": [9.6, 10.1, 10.4], "range": [1.6, 1.3, 1.1], "range_without_RPBE": [1.5, 1.2, 1.0]}}, "from_the_gas": {"about": "Of an ideal gas that is trapped at every collision, and then either leaves or takes this step, on 15 sites a nm².", "collisions_per_site_and_s_at_10_Pa": [6500.0, 5900.0, 5400.0], "log10_chance_per_collision": {"rev-vdW-DF2": [0.0, 0.0, 0.0], "r²SCAN+rVV10": [0.0, 0.0, 0.0], "optB88-vdW": [0.0, 0.0, 0.0], "RPBE": [-0.6, -1.3, -1.8], "range": [0.6, 1.3, 1.8], "range_without_RPBE": [0.0, 0.0, 0.0]}}}, "in_rev-vdW-DF2": {"apart": {"Al(CH3CH(CH2)CH3)Cl2*": "Al to 1 Al and 1 Ir; Cl to 1 Al; Cl to 1 Ir", "Al(CH3CH(CH2)CH3)Cl*": "Al to 2 Al and 2 Ir; Cl to 1 Al", "Cl*": "Cl to 2 Al and 1 Ir"}, "along_the_path": {"before": {"eV_against_the_top_on_the_structures_mesh": -0.21, "parting_Al1–Cl16_Å": 2.53, "bonded": "Al to 1 Al and 1 Ir; Cl to 1 Ir; Cl to 1 Al and 1 Ir"}, "top": {"eV_against_the_top_on_the_structures_mesh": 0.0, "parting_Al1–Cl16_Å": 4.1, "bonded": "Al to 1 Ir; Cl to 1 Ir; Cl to 1 Al and 1 Ir"}, "after": {"eV_against_the_top_on_the_structures_mesh": -0.07, "parting_Al1–Cl16_Å": 4.37, "bonded": "Al to 1 Ir; Cl to 1 Ir; Cl to 1 Al and 1 Ir"}}, "at_the_top": {"bonds_to_the_slab_Å": {"Al1–Ir(s)": [2.38], "Cl15–Ir(s)": [2.64], "Cl16–Al(s)": [2.35], "Cl16–Ir(s)": [2.61]}, "own_bonds_Å": {"Al1–C2": 1.97, "C2–C5": 1.54, "C5–C7": 1.53, "C5–C11": 1.53, "Al1–Cl15": 2.27}, "bader_charge_e": 0.04, "bader_charges_e": {"Al1": 2.07, "C2": -0.69, "C5": 0.08, "C7": 0.01, "C11": 0.03, "Cl15": -0.71, "Cl16": -0.62}, "work_function_eV": {"clean": 5.22, "with_it": 4.79}, "d_band_centre_of_the_bonded_atoms_when_clean_eV": -1.69, "largest_move_of_a_slab_atom_Å": 0.15, "wavenumbers_cm-1": "12 21 38 51 61 71 79 124 136 159 202 212 217 238 270 352 356 380 423 641 668 795 896 926 937 988 1035 1135 1151 1176 1300 1307 1349 1367 1385 1420 1437 1448 1448 2817 2897 2912 2927 2961 2964 2991 3000 3005", "structure_Å": "Al1 0.00 0.00 2.16; C2 -0.73 -0.76 3.81; H3 -0.34 -1.79 3.90; H4 -0.40 -0.20 4.70; C5 -2.27 -0.79 3.75; H6 -2.57 -1.23 2.77; C7 -2.85 0.63 3.82; H8 -3.95 0.62 3.73; H9 -2.47 1.27 3.01; H10 -2.58 1.10 4.78; C11 -2.88 -1.69 4.83; H12 -2.49 -2.72 4.75; H13 -2.62 -1.31 5.83; H14 -3.97 -1.72 4.75; Cl15 1.30 1.83 2.46; Cl16 1.56 -3.78 1.84; Ir(s) -0.24 -0.42 -0.17; Ir(s) 1.49 1.99 -0.17; Al(s) 0.49 -2.84 -0.04; Ir(s) 1.60 -5.37 -0.22"}}, "notes": ["No barrier was sought between the gas and its adsorbed state."], "doubts": ["Some of these results are doubtful; see the notes after them."], "notes_on_the_results": {"doubts": ["On a rigid slab the saddle has no imaginary mode, so its lowest one is left out of the rates."]}, "run_times": ["a search for a fragment's poses with the learned potential PET-MAD (80 atoms): 458 s on 16 vCPUs (AMD EPYC).", "a search for a step's saddles with the learned potential PET-MAD (80 atoms): 736 s on 16 vCPUs (AMD EPYC).", "rev-vdW-DF2 search for a saddle and its ends in our DFT code, with the learned potential PET-MAD choosing the steps, 2 runs (80 atoms): 143 to 1,449 s each on 16 vCPUs (AMD EPYC, Intel Xeon).", "rev-vdW-DF2 relaxation of a slab in our DFT code (64 atoms): 18 s on 16 vCPUs (AMD EPYC).", "rev-vdW-DF2 single point on a slab in our DFT code, with a search for lower electronic states, 3 runs (64 to 80 atoms): 29 to 355 s each on 16 vCPUs (AMD EPYC, Intel Xeon).", "r²SCAN+rVV10 single point on a slab in our DFT code, with a search for lower electronic states, 2 runs (64 to 80 atoms): 106 to 352 s each on 16 vCPUs (AMD EPYC, Intel Xeon).", "optB88-vdW single point on a slab in our DFT code, with a search for lower electronic states, 2 runs (64 to 80 atoms): 46 to 62 s each on 16 vCPUs (AMD EPYC, Intel Xeon).", "RPBE single point on a slab in our DFT code, with a search for lower electronic states, 2 runs (64 to 80 atoms): 41 to 95 s each on 16 vCPUs (AMD EPYC, Intel Xeon).", "searches for saddles and their ends with a learned potential, and not DFT (80 atoms): 31 s on one shared H100.", "rev-vdW-DF2 force constants of an adsorbate by finite differences in our DFT code, 3 runs (80 atoms): 385 to 1,068 s each on 16 vCPUs (AMD EPYC, Intel Xeon)."]}